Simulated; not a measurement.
{"formula": "La3GeSb", "space_group": "Cmcm", "property": "relaxed structure and formation energy", "method": {"name": "r²SCAN+rVV10", "program": "dft"}, "notes": ["A learned potential took the relaxation's first steps, and DFT finished it. No distortion of lower symmetry was looked for, except any that an order of spins or orbitals brings, so the crystal may be unstable against one.", "The values with spin–orbit coupling rest on a further run, with no atom moved and the spins started along c. All the others leave it out.", "The hull is built from a list of measured and predicted phases of these elements, in the same method. Most of those were relaxed by a learned potential and then loosely by DFT, which in a few left the potential's cell as it was.", "The states at the Fermi level are averaged over about 0.1 eV.", "A label such as La1 counts that element's sites, in the structure's order.", "The formation energy is relative to double hcp La, diamond Ge and rhombohedral Sb.", "Our list of phases has no other structure of this formula, so none was compared.", "r²SCAN+rVV10 can give a metal moments that are too large, or that the real one lacks, and can choose the wrong order."], "caution": "Some of these results are doubtful; see the notes after them.", "values": {"formation_energy_eV_per_atom": -1.024, "energy_above_hull_meV_per_atom": 80, "cohesive_energy_eV_per_atom": 4.93, "band_gap_eV": 0.0, "states_at_fermi_level_per_eV_per_atom": 0.7, "unenhanced_sommerfeld_coefficient_mJ_per_K2_per_mol_of_atoms": 1.66, "density_g_per_cm3": 6.29, "volume_Å3_per_atom": 32.27, "magnetic_order": "ferromagnetic", "kind_of_order_is_decided_in_this_method": false, "net_moment_μB_per_formula_unit": 1.03, "formation_energy_with_spin_orbit_eV_per_atom": -1.026, "band_gap_with_spin_orbit_eV": 0.0, "states_at_fermi_level_with_spin_orbit_per_eV_per_atom": 0.7, "dimensions_of_bonding": 3, "is_polar": false, "nearest_neighbours_Å": {"La–Ge": 2.96, "La–Sb": 3.34}, "neighbours": {"La1": "2 Ge at 2.96 Å (153° apart) and 3 Sb (2 at 3.34 and 1 at 3.71 Å)", "La2": "2 Ge at 3.01 Å (98° apart), 3 Sb (2 at 3.38 and 1 at 3.77 Å) and 3 La (2 at 3.59 and 1 at 3.94 Å)", "Ge": "6 La (2 at 2.96 and 4 at 3.01 Å) [octahedron, angles 82 to 98°]", "Sb": "9 La at 3.34 to 3.77 Å"}, "lowest_mixture_of_other_formulas": [{"formula": "La5GeSb2", "space_group": "Pnma", "share_of_atoms": 0.64, "formation_energy_eV_per_atom": -1.107, "structure_is_by_analogy": true}, {"formula": "La4Ge3", "space_group": "I-43d", "share_of_atoms": 0.28, "formation_energy_eV_per_atom": -0.979, "structure_is_by_analogy": true}, {"formula": "LaSb", "space_group": "Fm-3m", "share_of_atoms": 0.08, "formation_energy_eV_per_atom": -1.52, "structure_is_from": "the Materials Project"}], "energy_above_that_mixture_meV_per_atom": 80}, "structure": {"cell": {"a": 4.542, "b": 12.329, "c": 11.524}, "sites": [["La", "4c", 0, 0.0566, 0.25], ["La", "8f", 0, 0.3494, 0.057], ["Ge", "4a", 0, 0, 0], ["Sb", "4c", 0, 0.7554, 0.25]], "relaxed_in": "r²SCAN+rVV10", "before_relaxation": {"source": "a calculated one from the Alexandria database", "space_group": "Cmcm", "cell": {"a": 4.573, "b": 12.34, "c": 11.559}, "sites": [["La", "4c", 0, 0.0587, 0.25], ["La", "8f", 0, 0.3495, 0.0573], ["Ge", "4a", 0, 0, 0], ["Sb", "4c", 0, 0.7575, 0.25]]}}, "notes_on_the_results": {"notes": ["The magnetic order is undecided, since a rougher run with opposed spins, which are slight within the atomic spheres, ended near or below parallel spins and wasn't followed up."], "on_the_method": {"known_error": "On compounds with a large volume per atom in our tests, it missed measured formation enthalpies by 0.06 eV per atom and volumes by 1.7% on average. Its competing phases and elements may have used any of our builds. Put on one zero, their energies agreed within 0.13 meV per atom in nine of ten, but about one magnetic run in fifty ended in another state."}}, "run_times": {"relaxation_and_ground_state": ["The learned potential PET-MAD, first guess at the structure, which DFT may not use (10 atoms): 16 s on 4 vCPUs (AMD EPYC).", "r²SCAN+rVV10 single point, 2 runs (10 atoms): 14 s (180 k-points, light settings) and 36 s (30 k-points, spin-polarised) on 4 vCPUs.", "r²SCAN+rVV10 single point, 10 runs: from 11 s (10 atoms, 288 k-points) to 48 s (20 atoms, 96 k-points, spin-polarised, light settings) on 16 vCPUs (AMD EPYC), summing to 3.5 min.", "r²SCAN+rVV10 relaxation, 2 runs (10 atoms, 144 k-points): 14 s (6 steps) and 36 s (spin-polarised, 5 steps) on 16 vCPUs (AMD EPYC).", "r²SCAN+rVV10 single point with band energies (10 atoms, 288 k-points, bands at 124 k-points, spin-polarised): 50 s on 16 vCPUs (AMD EPYC).", "r²SCAN+rVV10 single point with density of states (10 atoms, 96 k-points, 768-point k-mesh for the density of states, spin-polarised): 20 s on 16 vCPUs (AMD EPYC).", "r²SCAN+rVV10+SOC single point with density of states (10 atoms, 96 k-points, 768-point k-mesh for the density of states): 71 s on 16 vCPUs (AMD EPYC).", "Together these used 1.8 vCPU-hours."]}}